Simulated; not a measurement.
{"formula": "AgCr2O6", "space_group": "P-1", "property": "refractive index and optical absorption", "method": {"name": "r²SCAN+U by independent particles, moved to HSE06's gap, without excitons, local fields, phonons or spin–orbit coupling", "program": "dft", "known_error": "We have no test on magnets, and in our tests on 54 other crystals with direct gaps over 1.2 eV, it missed the refractive index measured below the gap by 3% on average."}, "notes": ["HSE06 can hold up moments and open a false gap in a compound that is really a metal, as many with one d electron or a mixed valence are.", "The onsets share the error of HSE06's gap. In our tests on 44 magnetic insulators of 3d metals, HSE06 missed the measured gap, mostly an edge of absorption, by 0.7 eV on average, and was usually too wide.", "Coordinates of k are in the reciprocal axes of the conventional cell.", "The remaining notes are on the crystal's structure and ground state.", "r²SCAN+U can choose the wrong magnetic order, or give one to a crystal that really has none."], "caution": "Some of these results are doubtful; see the notes after them.", "values": {"refractive_index_at_long_wavelengths": 2.4, "electronic_permittivity": 5.76, "refractive_index_at_589_nm": 2.8, "refractive_index_at_589_nm_by_polarisation": {"at 18° from a": 2.46, "at 25° from b": 2.77, "at 36° from c": 3.13}, "birefringence_at_long_wavelengths": 0.38, "birefringence_at_589_nm": 0.679, "abbe_number": null, "onset_of_direct_absorption_at_1_per_μm_eV": 1.93, "onset_above_band_gap_eV": 0.16, "onset_of_direct_absorption_at_10_per_μm_eV": 2.22, "direct_absorption_at_589_nm_per_μm": 6.5, "efficiency_of_an_ideal_solar_cell_0.5_μm_thick_by_direct_absorption_percent": 22.0}, "structure": {"cell": {"a": 5.581, "b": 7.108, "c": 7.19, "alpha": 83.53, "beta": 76.65, "gamma": 76.24}, "sites": [["Ag", "2i", 0.2455, 0.0983, 0.4012], ["Cr", "2i", 0.2296, 0.1944, 0.8879], ["Cr", "2i", 0.2743, 0.6129, 0.2838], ["O", "2i", 0.0456, 0.628, 0.1578], ["O", "2i", 0.1739, 0.7743, 0.4407], ["O", "2i", 0.18, 0.0949, 0.1018], ["O", "2i", 0.325, 0.4013, 0.39], ["O", "2i", 0.3297, 0.0523, 0.7113], ["O", "2i", 0.4549, 0.3458, 0.8636]], "relaxed_in": "r²SCAN+U (U = 1 eV on Cr)", "starting_structure": "a calculated one from the Alexandria database"}, "ground_state": {"method": "r²SCAN+U", "program": "dft", "energy_above_hull_meV_per_atom": 77, "magnetic_order": "ferromagnetic", "kind_of_order_is_decided_in_this_method": false}, "notes_on_the_results": {"notes": ["Every transition is moved up by 1.22 eV, which makes the least direct gap 1.91 eV, as in HSE06. The band gap in HSE06 is 1.77 eV, and without phonons nothing is absorbed between the two.", "The transition across r²SCAN+U's least direct gap, at a point near k = (0.32, 0.36, −0.04), is weak: its Kane energy 2|p|²/m is 0.02 eV, as a mean over polarisations. No transition at that point up to 3.0 eV higher has a mean Kane energy of 1 eV.", "Some polarisation reaches 1 per μm at 1.91 eV, and at 2.00 eV all of them do, a spread of 0.09 eV. The first polarisation lies at 30° from a and the last at 30° from b, 83° apart.", "Up to 9 eV, the mean ε₂, smoothed, has peaks of 7.1 at 3.4 eV, 5.7 at 5.0 eV, 5.2 at 6.0 eV and 3.8 at 8.6 eV.", "Light of 589 nm lies above the direct gap, so the index there is the real part of a complex one, which we haven't tested and which can change fast with the wavelength. The mean index doesn't rise from 656 nm to 486, where it is 2.81 and 2.69, so it has no Abbe number.", "Sunlight (AM1.5G) offers 20.5 mA/cm² above the band gap of 1.77 eV, of which a film 500 nm thick on a mirror, with no reflection at its front, absorbs 16.3 by direct transitions. With only the radiative loss of a perfect absorber with that gap, a film's efficiency would be 22.0%. That is as uncertain as the absorption near the edge.", "The shift exceeds the gap that it corrects, so the strength of the absorption near the edge is uncertain. Where that absorption is strong, the index is uncertain too, even at long wavelengths. In a magnet one shift for all transitions is crude, and those within an ion's own shell, which colour many such crystals, are missing.", "The remaining notes are on the crystal's structure and ground state.", "The magnetic order is undecided, since the lowest states are too close to rank with confidence.", "The gap depends on the order: in r²SCAN+U and on the same k-points, another state, with opposed spins and no net moment, has a gap that is 0.11 eV wider.", "In our tests on oxides of tetravalent or pentavalent Cr, so narrow a gap in r²SCAN with a U was typically a quarter of HSE06's. So it may be several times too narrow, though the only one that we could set against measurement was too wide."]}, "run_times": {"this_property": ["HSE06 single point with band energies (18 atoms, 36 k-points, bands at 11 k-points, spin-polarised): 1.9 min on 16 vCPUs (AMD EPYC).", "r²SCAN+U single point with independent-particle optics, 2 runs (18 atoms, 240 k-points, spin-polarised): 2.2 min (1 k-point for the optics, 44 empty bands) and 22 min (77 empty bands) on 16 vCPUs (AMD EPYC).", "Together these used 7.0 vCPU-hours."]}}